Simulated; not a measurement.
{"formula": "Y4Pd12P", "space_group": "Im-3m", "property": "optical response and colour of a metal", "method": {"name": "r²SCAN", "program": "dft", "known_error": "In our tests on 21 metals, its reflectance near 633 nm missed the measured one by 4 percentage points in the median, but by 19 to 28 in copper, TiN and AuAl₂, and in an earlier test by 38 in VN."}, "notes": ["The spectrum is that of independent particles, without local fields or spin–orbit coupling. The free electrons' damping isn't calculated, but taken as 0.1 eV. The transitions between bands are smeared by 0.1 eV, and their lifetimes, which would smooth peaks and dips, are left out.", "A reflectance is a flat surface's at normal incidence, and the colour is that of its mirror reflection in daylight. They and ε are means over polarisations. The film is free-standing and has that mean ε, and the sunlight is AM1.5G. The sphere is far smaller than the wavelength, and a value for a range is a mean over photon energy.", "The lowest plasmon is taken as the first energy at which ε₁ rises through zero with an ε₂ under 2, or under 5 if that zero is sharp. The strongest peak of energy loss can lie far higher. Over 8 eV ε₁ often grazes zero, so the plasmon can be many eV wide, and another zero could have counted. Its energy hasn't been tested against measurement."], "structure": {"cell": {"a": 8.357}, "sites": [["Y", "8c", 0.25, 0.25, 0.25], ["Pd", "12d", 0.25, 0, 0.5], ["Pd", "12e", 0.2752, 0, 0], ["P", "2a", 0, 0, 0]], "relaxed_in": "r²SCAN", "starting_structure": "a calculated one from the Alexandria database"}, "values": {"unscreened_plasma_energy_of_free_electrons_eV": 2.95, "lowest_plasmon_eV": 10.08, "interband_onset_eV": null, "reflectance_percent": {"450 nm": 54, "550 nm": 53, "633 nm": 50, "650 nm": 50}, "permittivity_at_633_nm": {"ε1": 9.2, "ε2": 21}, "interband_ε2": {"0.5 eV": 43, "0.75 eV": 32, "1 eV": 34, "1.25 eV": 18, "1.5 eV": 22, "2 eV": 21, "3 eV": 14, "5 eV": 7.9}, "colour_CIELAB": {"L*": 78, "a*": -3, "b*": -2, "C*": 3}, "sunlight_absorbed_by_an_opaque_piece_percent": 47, "daylight_through_a_10_nm_film_percent": 19, "absorption_of_a_small_sphere_in_water_um2_per_um3": {"400 to 700 nm": 13, "700 to 1350 nm": 5.3}, "mean_interband_ε2_from_800_to_2500_nm": 28}, "ground_state": {"method": "r²SCAN", "program": "dft", "energy_above_hull_meV_per_atom": 0, "magnetic_order": "none"}, "notes_on_the_results": {"notes": ["The mean ε₁ first rises through zero at 0.61 eV, but with an ε₂ of 37 that is too damped to count as a plasmon. The lowest zero that is sharp, or has little loss, is the plasmon at 10.08 eV.", "Up to 8 eV, the mean ε₂ of the transitions between bands has a local peak of 25 at 2.4 eV. It is already over 1 at 0.3 eV, the lowest energy that is looked at, so no onset is given. A clear window, in which it stays under 1 just above the plasmon, is looked for only where the plasmon lies under 5 eV.", "The absorption of a small sphere of it in water has no strong, clear peak between 0.5 and 5 eV, but rises to 65 μm² per μm³ by 5 eV. The sphere's plasmon needs ε₁ near −3.5 and a small ε₂."]}, "run_times": {"this_property": ["r²SCAN single point with independent-particle optics (17 atoms, 6×6×6 k-mesh, 301 bands, k·p interpolation between the k-points): 3.9 min on 4 vCPUs (Intel Xeon)."]}}